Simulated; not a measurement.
{"formula": "La3AlGe2", "space_group": "Pnma", "property": "magnetic ordering temperature, exchange couplings and magnons", "method": {"name": "r²SCAN linear response, with a classical Monte Carlo", "program": "The DFT code and UppASD 6.0.2"}, "notes": ["The spins are turned slightly, with all the electrons free to relax, and the energy is mapped on E = −Σ J e·e over pairs of unit vectors, so a positive J favours parallel spins.", "The response is on a k-mesh of 162 points, with 252 empty bands and a smearing of 0.1 eV.", "The Curie–Weiss temperature is much rougher than an ordering temperature, and can have the wrong sign where couplings compete.", "A coupling's neighbours are the number of such pairs that an atom of its first site has, on average.", "An element's sites are numbered as they come in the structure.", "The remaining notes are on the crystal's structure and ground state.", "r²SCAN can give a metal moments that are too large, or that the real one lacks, and can choose the wrong order."], "caution": "Some of these results are doubtful; see the notes after them.", "values": {"neel_temperature_K": 99, "mean_field_temperature_K": 229, "curie_weiss_temperature_K": 205, "model_keeps_the_order": true, "magnon_bandwidth_meV": 357, "mean_spins_with_what_they_induce_μB": {"La1": 0.55, "La2": 0.49}, "chief_couplings": [{"pair": "La1–La1", "distance_Å": 3.9, "neighbours": 2, "spins": "parallel", "J_meV": 16.6}, {"pair": "La1–La1", "distance_Å": 4.33, "neighbours": 2, "spins": "parallel", "J_meV": 6.5}, {"pair": "La1–La2", "distance_Å": 3.97, "neighbours": 2, "spins": "parallel", "J_meV": 10.7}, {"pair": "La1–La2", "distance_Å": 4.26, "neighbours": 1, "spins": "parallel", "J_meV": 4.8}, {"pair": "La1–La2", "distance_Å": 6.07, "neighbours": 2, "spins": "parallel", "J_meV": -1.2}, {"pair": "La1–La2", "distance_Å": 6.87, "neighbours": 1, "spins": "opposed", "J_meV": 1.1}, {"pair": "La2–La2", "distance_Å": 4.33, "neighbours": 2, "spins": "parallel", "J_meV": 4.9}, {"pair": "La2–La2", "distance_Å": 7.64, "neighbours": 4, "spins": "opposed", "J_meV": -0.6}]}, "structure": {"cell": {"a": 12.362, "b": 4.33, "c": 12.416}, "sites": [["La", "4c", 0.0629, 0.25, 0.1149], ["La", "4c", 0.191, 0.25, 0.7966], ["La", "4c", 0.3809, 0.25, 0.0616], ["Al", "4c", 0.1379, 0.25, 0.3648], ["Ge", "4c", 0.304, 0.25, 0.4878], ["Ge", "4c", 0.4641, 0.25, 0.8165]], "relaxed_in": "r²SCAN", "starting_structure": "a calculated one from the Alexandria database"}, "ground_state": {"method": "r²SCAN", "program": "dft", "energy_above_hull_meV_per_atom": 67, "magnetic_order": "antiferromagnetic", "kind_of_order_is_decided_in_this_method": false}, "notes_on_the_results": {"notes": ["No d or f shell in it has a moment of over 0.25 μB, so the model takes the atoms with the largest moments for its spins. Such moments needn't act as rigid spins, so its temperatures may be far off.", "In this calculation it is a metal.", "All of one atom's couplings add up to: La1 +70.9, La2 +35.7 meV. In such a sum each counts as positive where it favours this order. The model fades them out between 7 and 14 Å, and each sum is of the faded ones, though the chief couplings are given whole. In the model, parallel spins lie 1.2 meV per spin above this order, with the structure held.", "In the model this order is stable against every small turn, so no spiral, canting or other order lies lower.", "Moments this small change their size as they turn, which the model leaves out, so the temperatures may be wrong by a factor of two or more.", "The magnons are from linear spin-wave theory without anisotropy, and long waves travel at 13 km/s in the fastest direction and 5.1 in the slowest. But the long waves depend too much on distant couplings for that to be given as a value. The higher magnons would be broadened by the electrons' spin flips. The model holds these small moments at a fixed size, so its magnons may be far off.", "The remaining notes are on the crystal's structure and ground state.", "The magnetic order is undecided, since the lowest states are too close to rank with confidence."]}, "run_times": {"this_property": ["r²SCAN single point (24 atoms, 32 k-points, spin-polarised, light settings): 39 s on 16 vCPUs (Intel Xeon).", "r²SCAN single point with exchange couplings (24 atoms, 162 k-points, spin-polarised): 3.1 h on 32 vCPUs (Intel Xeon).", "UppASD, classical Heisenberg Monte Carlo temperature scan with the model's ground state and spin waves (8 spins and 548 couplings per cell, supercells of some thousands of spins): 39 s on 16 vCPUs (AMD EPYC).", "Together these used 100 vCPU-hours."]}}